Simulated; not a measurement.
{"formula": "Mn5Si3O12", "space_group": "I4_1/a", "property": "the elastic constants, and the bulk, shear and Young's moduli", "method": {"name": "small strains, starting from the crystal as relaxed in PBE+D3", "program": "our DFT code", "run_in": "PBE+D3", "as_run": ["Our DFT code strained the relaxed crystal, in PBE+D3."], "in_general": "The cell is strained slightly along each independent direction, its atoms are relaxed, and the elastic constants are read from the stresses, in the ground state's own method and magnetic order. The moduli are Hill's means for a dense polycrystal at 0 K. They say how a perfect crystal gives at first, and nothing of when it yields or breaks. Our DFT code, VASP or ABINIT gives the forces and stresses, and our own scripts fit the constants to them. Outside our DFT code they also relax the atoms, and they correct VASP's stress for its cutoff."}, "notes": ["Our DFT code strained the relaxed crystal, in PBE+D3."], "caution": "Some of these results are doubtful; see the notes after them.", "structure": {"origin_choice": 2, "cell": {"a": 11.788, "c": 11.918}, "sites": [["Mn", "8c", 0, 0, 0], ["Mn", "8d", 0, 0, 0.5], ["Mn", "8e", 0, 0.25, 0.3726], ["Mn", "16f", 0.1266, 0.0006, 0.7517], ["Si", "4a", 0, 0.25, 0.125], ["Si", "4b", 0, 0.25, 0.625], ["Si", "16f", 0.1241, 0.4955, 0.7609], ["O", "16f", 0.0334, 0.0512, 0.328], ["O", "16f", 0.0354, 0.4402, 0.8546], ["O", "16f", 0.0467, 0.1518, 0.0385], ["O", "16f", 0.053, 0.3437, 0.5348], ["O", "16f", 0.1483, 0.0407, 0.5447], ["O", "16f", 0.1681, 0.4688, 0.0647]], "relaxed_in": "PBE+D3", "starting_structure": "a measured one from the Crystallography Open Database"}, "values": {"bulk_modulus_in_GPa": null, "shear_modulus_in_GPa": null, "Young's_modulus_in_GPa": null}, "notes_on_the_results": {"notes": ["Stiffness: a strain of about 1% moves atoms by up to 0.18 Å, too far for the stresses to be taken as linear in it, so there are no reliable elastic constants. The crystal is very soft along that motion, or unstable. Atoms of the site O4 move furthest, one of them roughly along b, under the strain ε₃ = −1%, ε₄ = −1.5%, ε₆ = +1.5% (x along a and y in the plane of a and b).", "A linear fit to the stresses all the same gives, in GPa, C₁₁ = 219, C₁₂ = 117, C₁₃ = 125, C₃₃ = 145, C₄₄ = 25.9, C₆₆ = 45.2, C₁₆ = −3.3 (atoms relaxed under strains of about 1%, x along a and y in the plane of a and b). Hill's mean of those gives a bulk modulus of 143 GPa and a shear modulus of 31.6 GPa. These numbers may be far off, and don't count as results."], "on_the_method": {"caveats": ["D3's coefficients change steeply with this crystal's size, which may have given it a false cell, energy, modulus or magnetic order."]}}, "run_times": {"this_calculation": ["Our DFT code, PBE+D3 relaxation in a fixed cell for the elastic constants, 5 runs (80 atoms, 4×4×4 k-mesh, spin-polarised): from 5.2 min (4 steps) to 49 min (10 steps) on 16 vCPUs, summing to 88 min."]}}